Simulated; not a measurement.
{"formula": "MgMnPt4Ga2", "space_group": "C2/m", "property": "magnetic moments under pressure", "method": {"name": "r²SCAN, from cells of slightly less and more volume with the shape and atoms relaxed, at 0 K", "program": "dft", "known_error": "In our tests of r²SCAN on three strongly magnetic metals, the net moment's fall with pressure was within 12% of the measured one in two of them, but three times too small in YFe₂, and in 29 crystals whose d ln m/d ln V was 1 or more, another meta-GGA found no magnetic order in half, and typically differed by a factor of two in the rest."}, "notes": ["The values leave out spin–orbit coupling.", "The remaining notes are on the crystal's structure and ground state.", "r²SCAN can give a metal moments that are too large, or that the real one lacks, and can choose the wrong order."], "caution": "Some of these results are doubtful; see the notes after them.", "values": {"log_moment_slope_with_log_volume": 0.33, "hydrostatic_bulk_modulus_GPa": 173}, "structure": {"cell": {"a": 7.315, "b": 4.567, "c": 7.314, "beta": 102.64}, "sites": [["Mg", "2a", 0, 0, 0], ["Mn", "2d", 0, 0.5, 0.5], ["Pt", "4i", 0.1264, 0, 0.378], ["Pt", "4i", 0.3761, 0, 0.1281], ["Ga", "4i", 0.2524, 0, 0.751]], "relaxed_in": "r²SCAN", "starting_structure": "a calculated one from the Alexandria database"}, "ground_state": {"method": "r²SCAN", "program": "dft", "energy_above_hull_meV_per_atom": 58, "magnetic_order": "ferromagnetic"}, "notes_on_the_results": {"notes": ["With 2% less and more volume (steps of 0.02 in ln V), and the shape and atoms relaxed, in the same magnetic order, the pressure changes by +3.64 and −3.28 GPa, which is a bulk modulus of 173 GPa. Each 1% of volume changes a by 0.30%, b by 0.37% and c by 0.30%, and the angles too.", "The integral of the spin density's size, which is 0.60 μB per atom, changes by −0.66% when squeezed and by +0.65% when stretched, so d ln m/d ln V is 0.33. The net moment changes by −0.027 and +0.028 μB per formula unit.", "In this method a strain lowers the structure's energy, so it is mechanically unstable, and these results are for it with its symmetry kept.", "The remaining notes are on the crystal's structure and ground state.", "The crystal's relaxation began in space group R-3m with 8 atoms in the primitive cell, and didn't keep that symmetry."]}, "run_times": {"this_property": ["r²SCAN relaxation in a fixed cell, 7 runs (16 atoms, 384 k-points, spin-polarised): from 29 s (2 steps) to 3.1 min (4 steps) on 16 vCPUs, summing to 12 min."]}}